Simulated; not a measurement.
{"material": "K(110) on Al-ended Ti₂AlN(0001) (211 MAX structure)", "family": "metal films on conducting carbides and nitrides", "design": {"metal": "K(110)", "substrate": "Ti2AlN(0001):Al"}, "interface": "K(110) on Al-ended Ti₂AlN(0001) (211 MAX structure)", "metal_structure": "bcc", "model": "A clean film on a clean face, at 0 K. It is strained to a common cell with at least six of its atoms to a layer, and never to a smaller one or a multiple of that, even where the two lattices match, so it usually meets the face at many different sites. The work of adhesion is the work to part them, or twice the metal's surface energy if that is less. The contact angle follows from it by the Young–Dupré equation.", "method": "r²SCAN+rVV10 with PAW at 450 eV, in the DFT code. The learned potential PET-MAD searched for the face's reconstruction and the film's placing, and DFT relaxed the lowest that it found, with the ceramic's lower half held and the film's outer layers rigid. There is no dipole correction. Each material's crystal and surface energy, and an insulator's band edges, were calculated once beforehand, and aren't among this design's timed runs.", "check_against_measurements": {"summary": "The work of adhesion was compared with published wetting, mostly read at second hand (Samsonov 1980, Xiao 1996, Nicholas 1998, Frage 2002, and others). Nearly all is of liquid drops, whose works were divided by 0.78, the median ratio of the liquids' measured tensions to the calculated surface energies. Only six pairs on these crystals were scored, too few for a verdict. Changes between Ag, Cu, Co and Ni on TiN were 0.89 J/m² off, against 1.68 for predicting none. The one change of substrate was 2.7 J/m² off, against a single doubtful angle for Co on ZrN, so the least change is supported only for a change of metal. On TiN and TiC, Ag, Cu, Co and Sn came out 0.5 to 1.2 J/m² too high. Pairs that reacted in the laboratory or were disputed were left out, though some are allowed here, such as Co on TiC. The angle was not scored, and the height is unchecked. Those six are all on the rock salt structure. Two that were found later, Cu on Mo₂C and Ag on Ti₂SnC, were missed by 0.1 and 0.2 J/m². The second was calculated to wet fully, so its value is just twice silver's surface energy. The other structures are unchecked, as are films of Sb, Bi and compounds.", "properties": {"work of adhesion": {"bar": "missed, with an error in a change of 1.30 J/m² where at most 0.45 was allowed, on 4 independent changes where 8 were needed", "least_change_taken_as_resolved": "1.5 J/m²"}}}, "warnings": ["This face's ending names its highest atoms, or an ionic crystal's highest cation, which needn't make up its whole outer plane."], "work_of_adhesion_J_per_m2": 0.26, "work_to_part_J_per_m2": 0.74, "work_to_part_before_sides_relax_J_per_m2": 0.76, "work_to_part_by_PET_MAD_J_per_m2": 0.66, "given_back_as_sides_relax_J_per_m2": {"film": 0.0, "ceramic": 0.02}, "contact_angle_degrees": 0, "metal_surface_energy_J_per_m2": 0.13, "ceramic_surface_energy_mean_of_both_faces_J_per_m2": 2.55, "first_layer_above_highest_ceramic_atom_angstrom": 3.12, "first_layer_to_nearest_ceramic_atom": {"K–Al": {"least_angstrom": 3.33, "mean_angstrom": 3.47, "film_atoms": 6, "film_atoms_near_the_least": 6, "near_means_within_angstrom": 0.35}, "K–Ti": {"least_angstrom": 5.41, "mean_angstrom": 5.53, "film_atoms": 6, "film_atoms_near_the_least": 6, "near_means_within_angstrom": 0.35}, "K–N": {"least_angstrom": 6.56, "mean_angstrom": 6.69, "film_atoms": 6, "film_atoms_near_the_least": 6, "near_means_within_angstrom": 0.35}}, "in_the_top_angstrom_of_a_cell_of_the_bare_face": "1 Al", "area_angstrom2": 114.7, "film_principal_strains": [-0.0094, -0.0294], "angle_as_laid_between_film_shortest_in_plane_bond_and_face_shortest_repeat_degrees": 0.0, "k_mesh": [3, 2, 1], "crystals": ["Ti₂AlN is indexed in P63/mmc, with a = 2.971 Å, c = 13.601 Å, as DFT relaxed it. It started from the Materials Project's entry mp-4978, which PET-MAD relaxed first."], "structure_relaxed_by_PET_MAD": {"cell_angstrom": [[-4.456, 7.719, 0.0], [-8.913, -10.292, 0.0], [0.0, 0.0, 36.805]], "elements": ["Al", "Al", "Al", "Al", "Al", "Al", "Al", "Al", "Al", "Al", "Al", "Al", "Al", "Al", "Al", "Ti", "Ti", "Ti", "Ti", "Ti", "Ti", "Ti", "Ti", "Ti", "Ti", "Ti", "Ti", "Ti", "Ti", "Ti", "N", "N", "N", "N", "N", "N", "N", "N", "N", "N", "N", "N", "N", "N", "N", "Ti", "Ti", "Ti", "Ti", "Ti", "Ti", "Ti", "Ti", "Ti", "Ti", "Ti", "Ti", "Ti", "Ti", "Ti", "Al", "Al", "Al", "Al", "Al", "Al", "Al", "Al", "Al", "Al", "Al", "Al", "Al", "Al", "Al", "Ti", "Ti", "Ti", "Ti", "Ti", "Ti", "Ti", "Ti", "Ti", "Ti", "Ti", "Ti", "Ti", "Ti", "Ti", "N", "N", "N", "N", "N", "N", "N", "N", "N", "N", "N", "N", "N", "N", "N", "Ti", "Ti", "Ti", "Ti", "Ti", "Ti", "Ti", "Ti", "Ti", "Ti", "Ti", "Ti", "Ti", "Ti", "Ti", "K", "K", "K", "K", "K", "K", "K", "K", "K", "K", "K", "K", "K", "K", "K", "K", "K", "K", "K", "K", "K", "K", "K", "K"], "positions_angstrom": [[-10.436, -4.236, 16.857], [-8.876, -1.741, 16.88], [-7.438, 0.785, 16.853], [-5.889, 3.456, 16.88], [-8.916, -6.917, 16.864], [-7.377, -4.246, 16.84], [-5.962, -1.729, 16.75], [-4.504, 0.835, 16.898], [-2.957, 3.508, 16.877], [-11.937, -1.751, 16.842], [-5.934, -6.807, 16.894], [-4.486, -4.228, 16.849], [-2.97, -1.708, 16.911], [-1.462, 0.81, 16.856], [-4.431, 6.025, 16.753], [-8.912, -3.43, 14.606], [-7.436, -0.863, 14.591], [-5.946, 1.713, 14.62], [-4.451, 4.287, 14.6], [-7.427, -6.003, 14.621], [-5.942, -3.434, 14.581], [-4.452, -0.858, 14.612], [-2.975, 1.718, 14.647], [-10.396, -5.999, 14.612], [-10.399, -0.857, 14.642], [-8.915, 1.718, 14.622], [-2.967, -3.426, 14.614], [-1.493, -0.86, 14.602], [-8.918, -8.582, 14.598], [-11.881, -3.428, 14.581], [-10.396, -2.568, 13.429], [-8.919, 0.002, 13.438], [-7.428, 2.573, 13.441], [-5.941, 5.145, 13.428], [-8.912, -5.146, 13.434], [-7.429, -2.574, 13.416], [-5.943, -0.0, 13.431], [-4.457, 2.57, 13.442], [-11.883, -5.147, 13.421], [-7.428, -7.719, 13.441], [-5.943, -5.15, 13.428], [-4.455, -2.572, 13.425], [-2.974, 0.004, 13.438], [-10.403, -7.719, 13.44], [-8.916, -10.293, 13.418], [-10.396, -4.292, 12.261], [-8.919, -1.714, 12.264], [-7.43, 0.859, 12.268], [-5.944, 3.425, 12.269], [-8.914, -6.863, 12.269], [-7.431, -4.294, 12.261], [-5.941, -1.714, 12.258], [-4.457, 0.858, 12.273], [-2.971, 3.423, 12.27], [-11.882, -1.712, 12.263], [-5.944, -6.866, 12.273], [-4.453, -4.294, 12.265], [-2.973, -1.717, 12.265], [-1.493, 0.859, 12.267], [-4.46, 6.0, 12.257], [-8.913, -3.431, 10.035], [-7.427, -0.858, 10.035], [-5.942, 1.715, 10.035], [-4.456, 4.288, 10.035], [-7.427, -6.004, 10.035], [-5.942, -3.431, 10.035], [-4.456, -0.858, 10.035], [-2.971, 1.715, 10.035], [-10.398, -6.004, 10.035], [-10.398, -0.858, 10.035], [-8.913, 1.715, 10.035], [-2.971, -3.431, 10.035], [-1.485, -0.858, 10.035], [-8.913, -8.576, 10.035], [-11.884, -3.431, 10.035], [-10.4, -4.287, 7.791], [-8.915, -1.714, 7.791], [-7.429, 0.859, 7.791], [-5.944, 3.432, 7.791], [-8.915, -6.86, 7.791], [-7.429, -4.287, 7.791], [-5.944, -1.714, 7.791], [-4.458, 0.859, 7.791], [-2.973, 3.432, 7.791], [-11.886, -1.714, 7.791], [-5.944, -6.86, 7.791], [-4.458, -4.287, 7.791], [-2.973, -1.714, 7.791], [-1.487, 0.859, 7.791], [-4.458, 6.005, 7.791], [-10.4, -2.571, 6.629], [-8.915, 0.002, 6.629], [-7.43, 2.575, 6.629], [-5.944, 5.148, 6.629], [-8.915, -5.144, 6.629], [-7.43, -2.571, 6.629], [-5.944, 0.002, 6.629], [-4.459, 2.575, 6.629], [-2.973, 5.148, 6.629], [-7.43, -7.717, 6.629], [-5.944, -5.144, 6.629], [-4.459, -2.571, 6.629], [-2.973, 0.002, 6.629], [-1.488, 2.575, 6.629], [-0.002, 0.002, 6.629], [-8.915, -3.429, 5.5], [-7.429, -0.856, 5.5], [-5.944, 1.717, 5.5], [-4.458, 4.29, 5.5], [-7.429, -6.002, 5.5], [-5.944, -3.429, 5.5], [-4.458, -0.856, 5.5], [-2.973, 1.717, 5.5], [-10.4, -6.002, 5.5], [-10.4, -0.856, 5.5], [-8.915, 1.717, 5.5], [-2.973, -3.429, 5.5], [-1.487, -0.856, 5.5], [-8.915, -8.574, 5.5], [-11.886, -3.429, 5.5], [-10.607, -0.955, 19.888], [-7.604, 2.43, 19.84], [-13.699, -4.436, 19.89], [-13.221, 2.648, 19.846], [-10.118, 6.073, 19.896], [-16.165, -0.785, 19.883], [-13.405, -0.8, 23.667], [-10.426, 2.582, 23.639], [-7.47, 6.042, 23.728], [-11.183, -4.663, 23.765], [-8.194, -1.28, 23.764], [-5.239, 2.154, 23.772], [-10.828, -1.099, 27.557], [-7.857, 2.331, 27.557], [-13.799, -4.53, 27.557], [-13.056, 2.76, 27.557], [-10.085, 6.191, 27.557], [-16.027, -0.67, 27.557], [-13.427, -0.885, 31.305], [-10.456, 2.546, 31.305], [-7.486, 5.976, 31.305], [-11.199, -4.744, 31.305], [-8.228, -1.314, 31.305], [-5.257, 2.117, 31.305]]}, "structure_relaxed_by_DFT": {"cell_angstrom": [[-4.456, 7.719, 0.0], [-8.913, -10.292, 0.0], [0.0, 0.0, 36.805]], "elements": ["Al", "Al", "Al", "Al", "Al", "Al", "Al", "Al", "Al", "Al", "Al", "Al", "Al", "Al", "Al", "Ti", "Ti", "Ti", "Ti", "Ti", "Ti", "Ti", "Ti", "Ti", "Ti", "Ti", "Ti", "Ti", "Ti", "Ti", "N", "N", "N", "N", "N", "N", "N", "N", "N", "N", "N", "N", "N", "N", "N", "Ti", "Ti", "Ti", "Ti", "Ti", "Ti", "Ti", "Ti", "Ti", "Ti", "Ti", "Ti", "Ti", "Ti", "Ti", "Al", "Al", "Al", "Al", "Al", "Al", "Al", "Al", "Al", "Al", "Al", "Al", "Al", "Al", "Al", "Ti", "Ti", "Ti", "Ti", "Ti", "Ti", "Ti", "Ti", "Ti", "Ti", "Ti", "Ti", "Ti", "Ti", "Ti", "N", "N", "N", "N", "N", "N", "N", "N", "N", "N", "N", "N", "N", "N", "N", "Ti", "Ti", "Ti", "Ti", "Ti", "Ti", "Ti", "Ti", "Ti", "Ti", "Ti", "Ti", "Ti", "Ti", "Ti", "K", "K", "K", "K", "K", "K", "K", "K", "K", "K", "K", "K", "K", "K", "K", "K", "K", "K", "K", "K", "K", "K", "K", "K"], "positions_angstrom": [[-10.441, -4.229, 16.838], [-8.891, -1.734, 16.854], [-7.432, 0.765, 16.835], [-5.893, 3.45, 16.865], [-8.916, -6.938, 16.864], [-7.38, -4.245, 16.797], [-5.963, -1.734, 16.723], [-4.469, 0.833, 16.879], [-2.984, 3.488, 16.852], [-11.923, -1.758, 16.793], [-5.923, -6.826, 16.891], [-4.5, -4.224, 16.821], [-2.973, -1.687, 16.873], [-1.473, 0.802, 16.828], [-4.446, 6.017, 16.721], [-8.914, -3.429, 14.595], [-7.433, -0.862, 14.582], [-5.941, 1.714, 14.619], [-4.456, 4.286, 14.588], [-7.427, -6.006, 14.618], [-5.942, -3.432, 14.568], [-4.452, -0.856, 14.598], [-2.974, 1.718, 14.63], [-10.397, -6.0, 14.615], [-10.398, -0.855, 14.625], [-8.915, 1.718, 14.621], [-2.968, -3.426, 14.608], [-1.49, -0.858, 14.583], [-8.915, -8.581, 14.595], [-11.882, -3.43, 14.571], [-10.395, -2.566, 13.419], [-8.919, 0.005, 13.428], [-7.427, 2.574, 13.438], [-5.943, 5.143, 13.417], [-8.912, -5.148, 13.431], [-7.431, -2.575, 13.411], [-5.942, 0.002, 13.427], [-4.457, 2.567, 13.43], [-11.881, -5.15, 13.418], [-7.426, -7.719, 13.432], [-5.943, -5.154, 13.425], [-4.452, -2.572, 13.418], [-2.973, 0.008, 13.422], [-10.403, -7.716, 13.434], [-8.916, -10.292, 13.414], [-10.395, -4.291, 12.255], [-8.916, -1.712, 12.253], [-7.429, 0.862, 12.264], [-5.944, 3.427, 12.262], [-8.914, -6.86, 12.265], [-7.43, -4.293, 12.255], [-5.94, -1.712, 12.251], [-4.458, 0.86, 12.261], [-2.97, 3.426, 12.262], [-11.882, -1.71, 12.255], [-5.944, -6.863, 12.263], [-4.453, -4.292, 12.26], [-2.971, -1.715, 12.253], [-1.489, 0.863, 12.257], [-4.457, 6.002, 12.25], [-8.913, -3.431, 10.035], [-7.427, -0.858, 10.035], [-5.942, 1.715, 10.035], [-4.456, 4.288, 10.035], [-7.427, -6.004, 10.035], [-5.942, -3.431, 10.035], [-4.456, -0.858, 10.035], [-2.971, 1.715, 10.035], [-10.398, -6.004, 10.035], [-10.398, -0.858, 10.035], [-8.913, 1.715, 10.035], [-2.971, -3.431, 10.035], [-1.485, -0.858, 10.035], [-8.913, -8.576, 10.035], [-11.884, -3.431, 10.035], [-10.4, -4.287, 7.791], [-8.915, -1.714, 7.791], [-7.429, 0.859, 7.791], [-5.944, 3.432, 7.791], [-8.915, -6.86, 7.791], [-7.429, -4.287, 7.791], [-5.944, -1.714, 7.791], [-4.458, 0.859, 7.791], [-2.973, 3.432, 7.791], [-11.886, -1.714, 7.791], [-5.944, -6.86, 7.791], [-4.458, -4.287, 7.791], [-2.973, -1.714, 7.791], [-1.487, 0.859, 7.791], [-4.458, 6.005, 7.791], [-10.4, -2.571, 6.629], [-8.915, 0.002, 6.629], [-7.43, 2.575, 6.629], [-5.944, 5.148, 6.629], [-8.915, -5.144, 6.629], [-7.43, -2.571, 6.629], [-5.944, 0.002, 6.629], [-4.459, 2.575, 6.629], [-2.973, 5.148, 6.629], [-7.43, -7.717, 6.629], [-5.944, -5.144, 6.629], [-4.459, -2.571, 6.629], [-2.973, 0.002, 6.629], [-1.488, 2.575, 6.629], [-0.002, 0.002, 6.629], [-8.915, -3.429, 5.5], [-7.429, -0.856, 5.5], [-5.944, 1.717, 5.5], [-4.458, 4.29, 5.5], [-7.429, -6.002, 5.5], [-5.944, -3.429, 5.5], [-4.458, -0.856, 5.5], [-2.973, 1.717, 5.5], [-10.4, -6.002, 5.5], [-10.4, -0.856, 5.5], [-8.915, 1.717, 5.5], [-2.973, -3.429, 5.5], [-1.487, -0.856, 5.5], [-8.915, -8.574, 5.5], [-11.886, -3.429, 5.5], [-10.744, -1.062, 20.027], [-7.753, 2.35, 19.986], [-13.78, -4.552, 20.02], [-13.117, 2.695, 19.986], [-10.053, 6.151, 20.026], [-16.043, -0.714, 20.026], [-13.414, -0.843, 23.844], [-10.431, 2.581, 23.813], [-7.47, 6.018, 23.855], [-11.185, -4.698, 23.85], [-8.198, -1.28, 23.855], [-5.244, 2.164, 23.853], [-10.822, -1.096, 27.629], [-7.851, 2.335, 27.629], [-13.793, -4.526, 27.629], [-13.05, 2.764, 27.629], [-10.079, 6.194, 27.629], [-16.021, -0.667, 27.629], [-13.422, -0.881, 31.378], [-10.451, 2.549, 31.378], [-7.48, 5.98, 31.378], [-11.193, -4.74, 31.378], [-8.222, -1.31, 31.378], [-5.252, 2.121, 31.378]]}, "work_of_adhesion_is_capped": "The calculated work to part is larger than the metal's own work of cohesion, so the work of adhesion is the latter. The work to part is the interface's, and a margin of under about 0.1 J/m² doesn't settle which would break first.", "run_times": ["search of a film's placings with PET-MAD (144 atoms): 71 s on 16 vCPUs (AMD EPYC).", "r²SCAN+rVV10 relaxation of a slab, 5 runs (24 to 144 atoms): 24 to 423 s each on 16 vCPUs (AMD EPYC, Intel Xeon)."]}